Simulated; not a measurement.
{"formula": "Mg3FeSi2O8", "space_group": "Pmc2_1", "property": "electronic permittivity and Born charges", "method": {"name": "HSE06 perturbation theory, with the ions held, on the structure from r²SCAN+U (U = 2.5 eV on Fe), in its magnetic order", "program": "dft", "known_error": "In our tests of HSE06 on 15 magnetic insulators, beside four in which it gave no value or didn't finish, the electronic permittivity was typically 6% from the measured one, and no crystal's mean error was much over 10%, except in two compounds of Eu, whose values were 20 and 51% too high."}, "notes": ["The indices and the reflectance, at normal incidence, hold well below the gap and above the vibrations, and the polarisability is by Clausius and Mossotti's relation. A single permittivity is a mean over directions, and the single index and the reflectance follow from the mean electronic permittivity. The principal indices are listed lowest first, and the birefringence is their spread.", "Tensors have x along a and y in the plane of a and b, and a Born tensor is that of the atom at its site's listed position, with a row for each direction of the field. An element's sites are numbered in the structure's order.", "The structure's stability wasn't tested in HSE06.", "The remaining notes are on the crystal's structure and ground state.", "In our tests on oxides, the gap in r²SCAN with a U missed measured ones by 0.5 eV on average, and was about as often too wide as too narrow.", "r²SCAN+U can choose the wrong magnetic order, or give one to a crystal that really has none."], "structure": {"cell": {"a": 6.029, "b": 4.757, "c": 10.269}, "sites": [["Mg", "2a", 0, 0.2418, 0], ["Mg", "4c", 0.2502, 0.2518, 0.2773], ["Fe", "2b", 0.5, 0.2691, 0.5557], ["Si", "2a", 0, 0.3212, 0.6846], ["Si", "2b", 0.5, 0.1717, 0.8714], ["O", "2a", 0, 0.018, 0.1858], ["O", "2a", 0, 0.4712, 0.8301], ["O", "2b", 0.5, 0.0195, 0.7263], ["O", "2b", 0.5, 0.4892, 0.3633], ["O", "4c", 0.2129, 0.4726, 0.6142], ["O", "4c", 0.2803, 0.0289, 0.9387]], "relaxed_in": "r²SCAN+U (U = 2.5 eV on Fe)", "starting_structure": "a calculated one from the Materials Project"}, "values": {"electronic_permittivity": 2.86, "refractive_index": 1.69, "principal_refractive_indices": [1.681, 1.69, 1.7], "birefringence": 0.019, "reflectance_below_the_gap": 0.066, "electronic_polarisability_Å3_per_formula_unit": 13.4, "electronic_permittivity_tensor": [[2.86, 0, 0], [0, 2.89, 0], [0, 0, 2.83]], "born_charges_e": [{"site": "Mg1", "mean": 2.18, "tensor": [[2.2, 0, 0], [0, 2.04, 0.08], [0, 0.04, 2.29]]}, {"site": "Mg2", "mean": 2.03, "tensor": [[2.02, -0.11, 0.2], [-0.06, 2.24, -0.04], [0.27, -0.08, 1.84]]}, {"site": "Fe", "mean": 2.29, "tensor": [[2.45, 0, 0], [0, 1.97, -0.02], [0, 0.09, 2.45]]}, {"site": "Si1", "mean": 3.01, "tensor": [[3.23, 0, 0], [0, 3.04, 0.05], [0, -0.09, 2.75]]}, {"site": "Si2", "mean": 2.97, "tensor": [[2.82, 0, 0], [0, 3.26, -0.11], [0, 0.1, 2.85]]}, {"site": "O1", "mean": -1.8, "tensor": [[-1.57, 0, 0], [0, -2.38, -0.01], [0, -0.01, -1.46]]}, {"site": "O2", "mean": -1.8, "tensor": [[-1.65, 0, 0], [0, -1.68, -0.14], [0, -0.11, -2.06]]}, {"site": "O3", "mean": -1.8, "tensor": [[-1.49, 0, 0], [0, -1.7, 0.09], [0, 0, -2.22]]}, {"site": "O4", "mean": -1.82, "tensor": [[-1.46, 0, 0], [0, -2.39, 0.11], [0, 0.09, -1.6]]}, {"site": "O5", "mean": -1.85, "tensor": [[-2.32, 0.02, 0.38], [0.09, -1.61, 0.01], [0.3, 0.05, -1.62]]}, {"site": "O6", "mean": -1.79, "tensor": [[-1.96, -0.07, 0.21], [0, -1.71, 0.17], [0.19, 0.17, -1.71]]}]}, "ground_state": {"method": "r²SCAN+U", "program": "dft", "energy_above_hull_meV_per_atom": 1, "magnetic_order": "antiferromagnetic"}, "run_times": {"this_property": ["HSE06 single point (56 atoms, 8 k-points, spin-polarised): 12 min on 16 vCPUs (AMD EPYC).", "HSE06 DFPT permittivity and Born charges with their ground state (56 atoms, 8 k-points, spin-polarised): 49 min on 32 vCPUs (AMD EPYC).", "Together these used 29 vCPU-hours."]}}